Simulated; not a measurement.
{"formula": "MnN", "space_group": "F-43m", "property": "orbital make-up of the electronic states", "method": {"name": "r²SCAN, with Löwdin's projections of the states", "program": "our DFT code", "known_error": "In our tests on 61 crystals, our DFT code and VASP agreed within 0.05 eV on a centre and 1 point on a share nine times in ten, but another choice of orbitals often changes a share by 10 to 60% of itself, and typically moves a centre by 0.1 eV, or by 0.3 for an early metal's d and 0.7 for a metal's p."}, "notes": ["Our DFT code projects the states on free atoms' orbitals, made orthogonal by Löwdin's method, and our own script averages over energy, so counts and shares are approximate.", "A shell's centre is the mean energy of the middle 80% of its filled states, over all its element's atoms, and its marks are the means around their 10% and 90% points. Its count includes its share of the bonds, so a formally empty shell has one too.", "What a shell has below the lowest energy that is counted, as in the 2s bands of N, O and F, is left out, so its count can be short.", "Energies are from the Fermi level, and states are counted down to −12 eV. A shell may have gaps between its marks, so its centre is a mean and needn't be a level. Weight in a distant band can pull a mark far out, and the centre too.", "Densities of states are of both spins, and are converged to about 5%, except beside narrow peaks and in dips. Those at the Fermi level are averaged over about 0.1 eV, so beside a steep edge they take in its tail.", "The rest of the states lies in shells that aren't named, such as most elements' outer s, or in no orbital, as between the atoms. Most metals' empty p shells aren't projected on, so their neighbours' counts and shares take in part of that weight.", "The remaining notes are on the crystal's structure and ground state.", "r²SCAN can give a metal moments that are too large, or that the real one lacks, and can choose the wrong order."], "caution": "The crystal's structure or ground state is in some doubt; see the notes after the results.", "structure": {"cell": {"a": 4.443}, "sites": [["Mn", "4a", 0, 0, 0], ["N", "4c", 0.25, 0.25, 0.25]], "relaxed_in": "r²SCAN", "starting_structure": "a calculated one from the Materials Project"}, "values": {"filled_shells": {"Mn 3d": {"electrons_per_atom": 5.2, "centre_eV": -3.41, "lower_mark_eV": -6.1, "upper_mark_eV": -0.8}, "N 2p": {"electrons_per_atom": 4.3, "centre_eV": -4.96, "lower_mark_eV": -6.5, "upper_mark_eV": -1.7}}, "states_at_the_fermi_level_per_eV_per_atom": 0.69, "mean_states_per_eV_per_atom_in_ranges_from_the_fermi_level": {"−1.5 to 0 eV": 0.51, "−0.3 to 0 eV": 0.57, "0 to 0.3 eV": 0.62, "0 to 1.5 eV": 0.52}, "shares_at_the_fermi_level_percent": {"Mn 3d": 62, "N 2p": 32, "the rest": 6}, "states_at_the_fermi_level_per_eV_per_atom_of_its_element": {"Mn 3d": 0.86, "N 2p": 0.45}}, "ground_state": {"method": "r²SCAN", "program": "our DFT code", "energy_above_hull_meV_per_atom": 149, "magnetic_order": "antiferromagnetic"}, "notes_on_the_results": {"notes": ["Within 1.5 eV of the Fermi level the density of states, per eV and atom and averaged over about 0.1 eV, is highest (0.70) at +0.05 eV. Within 1.5 eV of the Fermi level it is lowest (0.29) at the lower end of that range.", "The remaining notes are on the crystal's structure and ground state.", "The crystal lies 149 meV per atom above another structure of this formula, one from the Materials Project in space group Fm-3m.", "In its magnetic order, a distortion shifts atoms by up to 0.01 Å, which is averaged out in the structure that is given."]}, "run_times": {"this_property": ["Our DFT code, r²SCAN single point with density of states (4 atoms, 13×13×13 k-mesh, 24×24×24 k-mesh for the density of states, spin-polarised): 22 s on 16 vCPUs (AMD EPYC)."]}}